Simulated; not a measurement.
{"formula": "Ca2RhSnO6", "space_group": "P2_1/c", "property": "lattice thermal conductivity", "of": {"temperature_K": 600}, "method": {"name": "the phonons' Boltzmann equation with three-phonon, four-phonon and isotope scattering but none by spins, and wave-like tunnelling between branches, on forces from r²SCAN", "program": "The DFT code, phono3py 4.13 and FourPhonon 1.3, with our own scripts for the force constants", "known_error": "In our test of r²SCAN near 300 K on 44 crystals that are bonded in three dimensions, it lay typically 13% above single crystals' measured values and 50% above polycrystals', and one in ten was off by a factor of 2. None of those was a metal or a magnet, or held hydrogen."}, "notes": ["The crystal is taken as perfectly ordered, and any mixing of its elements on one kind of site, as in a solid solution, would usually lower the conductivity, and greatly if their masses differ widely.", "The conductivity is a mean over directions, for the perfect lattice as it is at 0 K, whether or not that survives to this temperature.", "The force constants were fitted to the forces in 34 randomly displaced supercells, without the long-range forces of Born charges, for which the crystal's gap in r²SCAN is too narrow.", "The forces are those of the antiferromagnetic state that was calculated, at 0 K. Heat that the spins carry is left out, and so is their scattering of phonons. That scattering would lower the lattice's part, above all where the spins are disordered. In our test at 300 K, MnF₂, MnO and MnTe, and NiO and Fe₂O₃ with a U, came out at 0.7 to 1.4 times their measured conductivities, but Cr₂O₃ at 3.4 times.", "The strongest bonds set the cubic forces' share, which says little of a loosely held atom.", "The carriers' medians are weighted by the heat that each mode carries, and that of the free path needn't be the product of the other two. These medians follow whichever modes still carry the heat, so more scattering can raise them.", "Branches are counted from the lowest at each wavevector.", "The phonons' mesh has 315 wavevectors, and a listed mode's share of the heat is that of all its equivalent wavevectors together. The modes nearest Γ also stand for the longer waves that the mesh misses, so their shares, and those of the lowest frequencies, depend on the mesh.", "Tunnelling between branches is in the conductivity, and is left out of the shares of the heat and of the medians.", "An element's sites are numbered in the order in which the structure lists them.", "The heat capacity and the diffusivity too are the vibrations' alone.", "Wavevectors q are in the reciprocal axes of the conventional cell.", "The values leave out spin–orbit coupling.", "The remaining notes are on the crystal's structure and ground state.", "The magnetic orders were compared without spin–orbit coupling, which is strong on Rh, and can change which is lowest.", "r²SCAN can choose the wrong magnetic order, or give one to a crystal that really has none."], "caution": "The crystal's structure or ground state is in some doubt; see the notes after the results.", "structure": {"cell": {"a": 5.423, "b": 5.648, "c": 9.408, "beta": 124.58}, "sites": [["Ca", "4e", 0.2336, 0.0575, 0.7497], ["Rh", "2a", 0, 0, 0], ["Sn", "2d", 0.5, 0, 0.5], ["O", "4e", 0.1412, 0.2006, 0.4458], ["O", "4e", 0.2471, 0.6965, 0.449], ["O", "4e", 0.3461, 0.037, 0.2444]], "relaxed_in": "r²SCAN", "starting_structure": "a calculated one from the Alexandria database"}, "values": {"conductivity_W_per_m_K": 3.7, "conductivity_by_axis_W_per_m_K": {"a": 3.6, "b": 3.8, "c": 3.5}, "principal_conductivities_W_per_m_K": [3.4, 3.8, 3.9], "isotopically_pure_conductivity_W_per_m_K": 3.7, "conductivity_in_100_nm_grains_W_per_m_K": 3.1, "conductivity_by_axis_within_one_100_nm_grain_W_per_m_K": {"a": 3.0, "b": 3.1, "c": 2.9}, "frequency_below_which_heat_is_carried_in_100_nm_grains_cm-1": {"50%": 86, "90%": 243}, "percent_of_heat_by_the_lowest_three_branches_in_100_nm_grains": 66, "lattice_thermal_diffusivity_mm2_per_s": 1.1, "isochoric_heat_capacity_MJ_per_m3_K": 3.27, "heat_carriers": {"median_free_path_nm": 16, "median_speed_km_per_s": 3.4, "median_lifetime_ps": 4.1, "percent_of_heat_capacity_that_carries_half_the_heat": 0.61}, "frequency_below_which_heat_is_carried_cm-1": {"50%": 81, "90%": 219}, "percent_of_heat_by_frequency_cm-1": {"0 to 50": 19, "50 to 100": 48, "100 to 150": 16, "150 to 200": 5, "200 to 250": 4, "250 to 300": 3, "over 300": 5}, "percent_of_heat_by_branch": {"1": 25, "2": 20, "3": 28, "4": 4, "5": 4, "6": 1, "7 to 60": 19}, "modes_that_carry_the_most_heat": [{"branch": 3, "at": "q = (0, 1/7, 0)", "equivalent_wavevectors": 2, "frequency_cm-1": 59, "speed_km_per_s": 6.9, "lifetime_ps": 11, "percent_of_heat": 4.0}, {"branch": 3, "at": "q = (1/9, 0, 0)", "equivalent_wavevectors": 2, "frequency_cm-1": 57, "speed_km_per_s": 6.7, "lifetime_ps": 13, "percent_of_heat": 3.8}, {"branch": 3, "at": "q = (1/9, 0, −1/5)", "equivalent_wavevectors": 2, "frequency_cm-1": 53, "speed_km_per_s": 6.5, "lifetime_ps": 11, "percent_of_heat": 2.9}, {"branch": 3, "at": "q = (0, 1/7, 1/5)", "equivalent_wavevectors": 4, "frequency_cm-1": 86, "speed_km_per_s": 6.7, "lifetime_ps": 5.6, "percent_of_heat": 2.9}, {"branch": 3, "at": "q = (1/9, 1/7, −1/5)", "equivalent_wavevectors": 4, "frequency_cm-1": 81, "speed_km_per_s": 6.6, "lifetime_ps": 5.6, "percent_of_heat": 2.8}, {"branch": 3, "at": "q = (1/9, 1/7, 0)", "equivalent_wavevectors": 4, "frequency_cm-1": 84, "speed_km_per_s": 6.8, "lifetime_ps": 5.1, "percent_of_heat": 2.7}, {"branch": 3, "at": "q = (0, 0, 1/5)", "equivalent_wavevectors": 2, "frequency_cm-1": 63, "speed_km_per_s": 7.1, "lifetime_ps": 7.9, "percent_of_heat": 2.6}, {"branch": 1, "at": "q = (1/9, 1/7, 0)", "equivalent_wavevectors": 4, "frequency_cm-1": 41, "speed_km_per_s": 3.4, "lifetime_ps": 15, "percent_of_heat": 2.0}], "heat_capacity_weighted_anharmonic_linewidth_percent_of_frequency": 3.7, "cubic_forces_at_classical_thermal_displacements_percent_of_harmonic": 24, "four_phonon_percent_of_heat_carrying_phonons_scattering": 12, "tunnelling_percent_of_conductivity": 19}, "ground_state": {"method": "r²SCAN", "program": "dft", "energy_above_hull_meV_per_atom": 51, "magnetic_order": "antiferromagnetic"}, "notes_on_the_results": {"notes": ["The direction of the lowest principal value lies 17° from c.", "The conductivity would be 13% higher without four-phonon scattering, and unchanged in the relaxation-time approximation.", "Our own correction for the longest sound waves, which phono3py's mesh samples poorly, gives 14% of the conductivity.", "The grains' walls are taken to scatter every phonon. The conductivity in grains includes 0.71 W/(m K) of tunnelling, which was calculated again with the walls' scattering added to the modes' widths. The values by axis within one grain include tunnelling.", "Tunnelling isn't calculated again for the mean values without four-phonon scattering and with one isotope of each element, but is held at 0.71 W/(m K).", "By the fitted force constants, the lowest optical mode at Γ is 108 cm⁻¹, with 32% of its kinetic energy on Sn, 25% on O (12% on O1 and 12% on O2), 22% on Rh and 21% on Ca; and the lowest mode of the waves that double the cell, at q = (0, 0, 1/2), is 74 cm⁻¹, moving the atoms mostly along a, with 34% of its kinetic energy on Sn, 24% on O, 24% on Rh and 18% on Ca. A mode can be low because its atoms are heavy, so these shares needn't show which atom is held most loosely.", "A separate calculation of its harmonic spectrum, by frozen waves, found no imaginary mode at its own wavevectors.", "The remaining notes are on the crystal's structure and ground state.", "The ground state's band edges weren't searched for again with spin–orbit coupling, so its gap with that may be too wide.", "Without a U, the gap in r²SCAN of a compound with moments on an open d shell can be several times too narrow."]}, "run_times": {"this_property": ["Drawing of randomly displaced supercells: 3 s on 4 vCPUs (Intel Xeon).", "r²SCAN single point, 38 runs (spin-polarised): from 1.8 min (120 atoms, 18 k-points) to 21 min (160 atoms, 18 k-points) on 16 vCPUs, summing to 5.6 h.", "r²SCAN single point, 2 runs (200 atoms, 32 k-points, spin-polarised): 10 to 12 min each on 32 vCPUs (Intel Xeon).", "phono3py and FourPhonon, phonon Boltzmann transport with three-phonon scattering and randomly sampled four-phonon processes, after a fit of force constants to given forces (20 atoms, 315 three-phonon q-points): 3.4 min on 16 vCPUs (AMD EPYC).", "Together these used 103 vCPU-hours."]}}